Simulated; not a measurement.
{"formula": "Ba2BrCl3", "space_group": "P-4m2", "property": "Bader charges", "method": {"name": "r²SCAN+rVV10, with Bader's analysis of the density", "program": "our DFT code", "known_error": "In our tests on over 100 crystals, our DFT code's and VASP's mean charges of an element differed by 0.01 e in the median, and by about 0.3 e at most, in perchlorates, where our DFT code's match a calculation with all the electrons."}, "notes": ["A Bader charge is not an oxidation state: in a salt it's usually smaller, and in an alloy it also counts how the atoms share the space.", "Our own script averages the atoms' charges, and gives any maximum of the density on a bond between two like atoms of a non-metal or metalloid to those atoms.", "The remaining notes are on the crystal's structure and ground state.", "The gap of a halide in r²SCAN+rVV10 is typically 25 to 35% too narrow, by our tests."], "structure": {"cell": {"a": 5.224, "c": 7.391}, "sites": [["Ba", "2g", 0, 0.5, 0.2574], ["Br", "1a", 0, 0, 0], ["Cl", "1b", 0.5, 0.5, 0], ["Cl", "1c", 0.5, 0.5, 0.5], ["Cl", "1d", 0, 0, 0.5]], "relaxed_in": "r²SCAN+rVV10", "starting_structure": "a calculated one from the Open Quantum Materials Database"}, "values": {"mean_charges_e": {"Ba": 1.62, "Br": -0.77, "Cl": -0.82}, "mean_basin_volumes_Å3": {"Ba": 26.8, "Br": 38.2, "Cl": 33.7}}, "ground_state": {"method": "r²SCAN+rVV10", "program": "our DFT code", "energy_above_hull_meV_per_atom": 46, "magnetic_order": "none"}, "notes_on_the_results": {"notes": ["The basins leave out 4% of the cell, where the density is under 0.001 electrons per bohr³."]}, "run_times": {"this_property": ["Our DFT code, r²SCAN+rVV10 single point with Bader charges (6 atoms, 245 k-points): 20 s on 4 vCPUs (Intel Xeon)."]}}